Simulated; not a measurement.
{"formula": "K3SrPu2O9", "space_group": "Cm", "property": "magnetic ground state among collinear orders", "method": {"name": "r²SCAN+U (U = 1 eV on Pu)", "program": "dft", "known_error": "Our tests don't give its error for the magnetic order of a compound of Np or Pu, and it can choose the wrong order, or give one to a crystal that really has none."}, "notes": ["The moments are spins alone, and a site's is that within a sphere whose radius is about 0.4 of its atom's shortest bond.", "A label such as Pu1 counts that element's sites, in the structure's order.", "The values with spin–orbit coupling rest on a further run, with no atom moved and the spins started along c. All the others leave it out. A small change in an actinide's spin doesn't show that the coupling matters little.", "The moments on plutonium are the spins alone, without the orbital moment, which opposes the spin and is usually as large or larger. The real moments on plutonium, and their order, may be quite different, or they may vanish.", "With spin–orbit coupling a gap in r²SCAN+U is usually too narrow, so it needn't be nearer the real one than the gap without.", "With a U, an order of the f orbitals can distort a crystal far more than it really does."], "caution": "Some of these results are doubtful; see the notes after them.", "values": {"magnetic_order": "ferrimagnetic", "kind_of_order_is_decided_in_this_method": true, "net_moment_μB_per_formula_unit": 1.0, "magnetisation_T": 0.048, "site_moments_μB": {"Pu1": -1.23, "Pu2": 2.08, "O2": 0.04, "O6": 0.1, "O4": -0.12, "O1": 0.08, "O3": -0.08}, "with_spin_orbit": {"sizes_of_spin_moments_μB": {"Pu": {"from": 1.13, "to": 1.9}}, "net_spin_moment_μB_per_formula_unit": 0.92}, "without_it_on_the_same_k_points": {"sizes_of_spin_moments_μB": {"Pu": {"from": 1.23, "to": 2.08}}, "net_spin_moment_μB_per_formula_unit": 1.0}, "list_of_orders": [{"order": "the ground state's order (spins opposed in all of the Pu1–Pu2 pairs at 4.24 Å, all at 4.28 Å, all at 6.23 Å and all at 6.30 Å)", "energy_meV_per_magnetic_atom": -31}, {"order": "spins opposed in all of the Pu1–Pu2 pairs at 4.24 Å, all at 4.28 Å, none at 6.23 Å and none at 6.30 Å", "energy_meV_per_magnetic_atom": -29}, {"order": "spins opposed in all of the Pu1–Pu2 pairs at 4.24 Å, none at 4.28 Å, none at 6.23 Å and all at 6.30 Å", "energy_meV_per_magnetic_atom": -26}, {"order": "spins opposed in all of the Pu1–Pu2 pairs at 4.24 Å, none at 4.28 Å, all at 6.23 Å and none at 6.30 Å", "energy_meV_per_magnetic_atom": -24}, {"order": "parallel spins", "energy_meV_per_magnetic_atom": 0}]}, "structure": {"cell": {"a": 10.649, "b": 6.08, "c": 7.534, "beta": 90.41}, "sites": [["K", "2a", 0, 0, 0], ["K", "2a", 0.3329, 0, 0.3338], ["K", "2a", 0.6664, 0, 0.6549], ["Sr", "2a", 0.0013, 0, 0.4957], ["Pu", "2a", 0.3334, 0, 0.839], ["Pu", "2a", 0.6693, 0, 0.1545], ["O", "2a", 0.1998, 0, 0.6689], ["O", "2a", 0.4707, 0, 0.0152], ["O", "2a", 0.8326, 0, 0.284], ["O", "4b", 0.1019, 0.2751, 0.3122], ["O", "4b", 0.2359, 0.2511, 0.9793], ["O", "4b", 0.4207, 0.2274, 0.7025]], "relaxed_in": "r²SCAN+U (U = 1 eV on Pu)", "starting_structure": "a calculated one from the Alexandria database"}, "ground_state": {"method": "r²SCAN+U", "program": "dft", "energy_above_hull_meV_per_atom": 55}, "notes_on_the_results": {"notes": ["By their coarse meshes of k-points, the list's energies can be several meV off.", "The crystal's relaxation began in space group P-3m1 with 15 atoms in the primitive cell, and didn't keep that symmetry.", "Spins are opposed in all of the Pu1–Pu2 pairs at 4.24 Å and in all at 4.28 Å. The pairs that O bridges at over 140° are Pu–O–Pu at 4.24 Å (169°) and 4.28 Å (164°), all opposed.", "This is the lowest state found from 13 collinear starts. The list's distances and energies, per Pu, are from rougher runs with fewer k-points, on the structure relaxed from parallel spins. With the full k-points, and relaxed only where that promised a gain, this state lies 31 meV per Pu below parallel spins. Relaxing this order promised next to no gain, so its structure is the one to which the parallel start relaxed. The list leaves out further states, from −18.0 up.", "The electrons with a U may settle in several states, and this is the lowest that a search found in this cell. The orbitals with a U have less symmetry than the starting structure, and the atoms were free to follow. A run that starts from free atoms' orbitals, with high parallel spins, ends instead in a metal. That lies 13 meV per atom above the lowest state that a search of the orbitals finds, with both on a starting guess that a learned potential had relaxed and DFT hadn't."]}}